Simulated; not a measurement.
{"formula": "Sn3(P2O7)2", "space_group": "P2_1/c", "property": "effective masses", "method": {"name": "r²SCAN without spin–orbit coupling or phonons, as the bare bands' conductivity masses, averaged over each edge's carriers at 300 K", "program": "The DFT code and BoltzTraP2 26.3.1"}, "notes": ["A carrier's mass is the harmonic mean over directions.", "The distance to the next band is the least at one k-point, among the states within 0.1 eV of the edge.", "Coordinates of k are in the reciprocal axes of the conventional cell.", "The remaining notes are on the crystal's structure and ground state.", "The gap in r²SCAN is typically 20 to 30% too narrow, by our tests."], "caution": "Some of these results are doubtful; see the notes after them.", "values": {"electron_mass_mₑ": 3.1, "electron_masses_by_direction_mₑ": {"at 5° from a": 1.5, "along b": 5.3, "at 5° from the normal to the ab plane": 7.6}, "electron_density_of_states_mass_mₑ": 7.2, "effective_density_of_conduction_states_at_300_K_per_cm3": 4.8e+20, "conduction_bottom_at": "zone-boundary point k = (0.5, 0.5, −0.5)", "distance_to_the_next_conduction_band_eV": 0.0, "hole_mass_mₑ": 7.1, "hole_masses_by_direction_mₑ": {"at 6° from [10−1]": 5.1, "along b": 7.0, "at 4° from [101]": 13}, "hole_density_of_states_mass_mₑ": 7.7, "effective_density_of_valence_states_at_300_K_per_cm3": 5.4e+20, "valence_top_at": "near k = (0.54, 0, −0.2)", "distance_to_the_next_valence_band_eV": 0.0}, "structure": {"cell": {"a": 9.184, "b": 8.866, "c": 7.805, "beta": 106.97}, "sites": [["Sn", "2a", 0, 0, 0], ["Sn", "4e", 0.3034, 0.0704, 0.7062], ["P", "4e", 0.1385, 0.6836, 0.8716], ["P", "4e", 0.3341, 0.4701, 0.7855], ["O", "4e", -0.0038, 0.1385, 0.7895], ["O", "4e", 0.1369, 0.6469, 0.4034], ["O", "4e", 0.1489, 0.5944, 1.039], ["O", "4e", 0.1939, 0.0989, 0.1462], ["O", "4e", 0.289, 0.6445, 0.8127], ["O", "4e", 0.3619, 0.1116, 0.4621], ["O", "4e", 0.5318, -0.0291, 0.7878]], "relaxed_in": "r²SCAN", "starting_structure": "a calculated one from the Materials Project"}, "ground_state": {"method": "r²SCAN", "program": "dft", "energy_above_hull_meV_per_atom": 34, "magnetic_order": "none"}, "notes_on_the_results": {"notes": ["Two bands meet at the conduction bottom, to within 5 meV.", "The remaining notes are on the crystal's structure and ground state.", "The crystal's relaxation moved far from the starting structure."], "on_the_method": {"known_error": "We have no test on bands as narrow as its electrons' and holes', whose masses depend strongly on the functional, and whose real carriers often hop as small polarons."}}, "run_times": {"this_property": ["r²SCAN single point with band energies, 7 runs (42 atoms, 16 k-points): from 10 s (bands at 2 k-points) to 2.0 min (bands at 320 k-points) on 16 vCPUs, summing to 6.3 min.", "BoltzTraP2, band interpolation and Boltzmann transport (42 atoms, 6 bands, 578 irreducible k-points): 11 s on 4 vCPUs (AMD EPYC).", "Together these used 1.7 vCPU-hours."]}}